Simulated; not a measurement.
{"formula": "GeSe2", "space_group": "Ibam", "property": "band gap under pressure", "method": {"name": "r²SCAN+rVV10, from cells of slightly less and more volume with the shape and atoms relaxed, at 0 K", "program": "dft", "known_error": "In our tests of r²SCAN on nine mostly stiff crystals without moments, the gap's dE/d ln V was on average 1.0 eV from the measured one and its dE/dP 7 meV per GPa, though a soft crystal's error per GPa can be many times that."}, "notes": ["Its molecules, chains or layers are only weakly bound to one another, so the modulus, and any slope per GPa, is rough.", "The remaining notes are on the crystal's structure and ground state.", "The gap in r²SCAN+rVV10 is typically 20 to 30% too narrow, by our tests."], "caution": "Some of these results are doubtful; see the notes after them.", "structure": {"cell": {"a": 6.254, "b": 9.082, "c": 6.135}, "sites": [["Ge", "4a", 0, 0, 0.25], ["Se", "8j", 0.2165, 0.1319, 0]], "relaxed_in": "r²SCAN+rVV10", "starting_structure": "a calculated one from the Alexandria database"}, "values": {"gap_slope_with_pressure_meV_per_GPa": -242, "gap_slope_with_log_volume_eV": 2.94, "least_direct_gap_slope_with_log_volume_eV": 1.74, "hydrostatic_bulk_modulus_GPa": 12.1}, "ground_state": {"method": "r²SCAN+rVV10", "program": "dft", "energy_above_hull_meV_per_atom": 40, "band_gap_eV": 1.15, "magnetic_order": "none"}, "notes_on_the_results": {"notes": ["With 2% less and more volume (steps of 0.02 in ln V), and the shape and atoms relaxed, the pressure changes by +0.26 and −0.22 GPa, which is a bulk modulus of 12.1 GPa. Each 1% of volume changes a by 0.49%, b by 0.42% and c by 0.10%.", "The r²SCAN+rVV10 gap changes by −62 meV when squeezed and by +55 meV when stretched, so dE/d ln V is 2.94 eV and dE/dP is −242.4 meV per GPa.", "The least direct gap changes by −34 meV when squeezed and by +36 meV when stretched, so its dE/d ln V is 1.74 eV and its dE/dP is −144.0 meV per GPa.", "In this method a strain lowers the structure's energy, so it is mechanically unstable, and these results are for it with its symmetry kept.", "The remaining notes are on the crystal's structure and ground state.", "The crystal lies 40 meV per atom above another structure of this formula, one from the Materials Project in space group I-42d, whose strongest bonds, judged by their lengths, form a three-dimensional network."]}, "run_times": {"this_property": ["r²SCAN+rVV10 relaxation in a fixed cell, 6 runs (6 atoms, 6×6×6 k-mesh): from 5 s to 8 s (both of those: 3 steps) on 16 vCPUs (AMD EPYC), summing to 37 s.", "r²SCAN+rVV10 single point with band energies, 3 runs (6 atoms): from 8 s (48 k-points, bands at 57 k-points) to 10 s (72 k-points, bands at 56 k-points) on 4 vCPUs (AMD EPYC), summing to 27 s.", "Together these used 12 vCPU-minutes."]}}